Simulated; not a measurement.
{"formula": "Tm2ZnS4", "space_group": "Pnma", "property": "relaxed structure and ground state", "method": {"name": "r²SCAN+D4", "program": "our DFT code", "in_general": "The crystal is relaxed with density functional theory in our DFT code, a plane-wave PAW code, using r²SCAN+D4, with spin. That is r²SCAN, a meta-GGA functional, with the D4 correction for dispersion forces. DFT starts from a learned potential's guess (PET-MAD or PET-OMat) where that lies near the starting structure, and from the starting structure too where the guess goes far. A few collinear magnetic orders are tried wherever a moment survives, and the relaxation keeps the starting symmetry unless such an order lowers it. All this is at 0 K, for perfectly ordered crystals, without zero-point energy, spin–orbit coupling or a Hubbard U. D4 adds an attraction between pairs of atoms, whose strength goes by their elements, their numbers of neighbours and their estimated charges, and a term for triples. For many elements the pairs' strength can change abruptly with the number of neighbours, which put steps of up to 40 meV per atom in the energies of their measured crystals as we scaled the cells. Such steps turned up with Be, Na, Mg, K, Ca, Cr, Mn, Fe, Co, Ni, Rb, Sr, Tc, Ru, Pd, In, Sn, Cs, Ba, Eu, Re, Os, Tl and Pb, though seldom with some of them. Smaller ones, of up to about 7 meV per atom, also turned up with some of the other elements, most often Mo and W.", "caveats": ["Tm's empty 4f level may really lie below the conduction band, and narrow the gap.", "Holding 4f in the core leaves false steps in formation energy. Beyond La's own error against measurement, our sesquioxides in plain r²SCAN are bound too weakly by 0.4 eV for each Pr, 0.25 for Nd and 0.1 for Sm, and too strongly by up to 0.1 for Tb to Er and 0.2 for Tm.", "The steps are smaller in alloys. The energy above competing phases mostly cancels these steps. A frozen 4f shell overstates the lanthanides' contraction. In our r²SCAN tests against measured cells, insulators' volumes were typically 2% too large with Pr or Nd and 1 to 2% too small with Dy to Tm, against 0.5% too large with Y, La or Lu.", "Our PAW files hold the 4f electrons of Tm in the core, as those of a trivalent ion, so its 4f moments and levels are left out unless a method treats that shell by name."]}, "notes": ["Tm is calculated as trivalent, with its 4f electrons held in the core, so their moment and levels are left out. Its PAW file is pslibrary's, regenerated by Quantum ESPRESSO 7.5's atomic code with an added f projector that was set by agreement with VASP.", "Holding 4f in the core leaves false steps in formation energy. Beyond La's own error against measurement, our sesquioxides in plain r²SCAN are bound too weakly by 0.4 eV for each Pr, 0.25 for Nd and 0.1 for Sm, and too strongly by up to 0.1 for Tb to Er and 0.2 for Tm. Gd's and Lu's, with 4f in the valence, are 0.15 and 0.2 too weak on that scale. The steps are smaller in alloys. The energy above competing phases mostly cancels these steps. A frozen 4f shell overstates the lanthanides' contraction. In our r²SCAN tests against measured cells, insulators' volumes were typically 2% too large with Pr or Nd and 1 to 2% too small with Dy to Tm, against 0.5% too large with Y, La or Lu. Tm's empty 4f level may really lie below the conduction band, and narrow the gap."], "values": {"volume_Å3_per_atom": 22.82, "density_g_per_cm3": 5.52, "formation_energy_eV_per_atom": -1.998, "band_gap_eV": 2.76, "least_direct_gap_eV": 2.76, "magnetic_order_without_4f_moments": "none"}, "structure": {"cell": {"a": 13.261, "b": 7.723, "c": 6.24}, "sites": [["Tm", "4a", 0, 0, 0], ["Tm", "4c", 0.2344, 0.25, 0.4956], ["Zn", "4c", 0.4082, 0.25, 0.9116], ["S", "4c", 0.0709, 0.25, 0.7442], ["S", "4c", 0.41, 0.25, 0.2755], ["S", "8d", 0.1684, 0.5117, 0.2431]], "relaxed_in": "r²SCAN+D4", "starting_structure": "a measured one from the Crystallography Open Database", "before_relaxation": {"space_group": "Pnma", "cell": {"a": 13.308, "b": 7.769, "c": 6.285}, "sites": [["Tm", "4a", 0, 0, 0], ["Tm", "4c", 0.2335, 0.25, 0.4944], ["Zn", "4c", 0.4074, 0.25, 0.9141], ["S", "4c", 0.0703, 0.25, 0.745], ["S", "4c", 0.41, 0.25, 0.279], ["S", "8d", 0.1682, 0.5129, 0.2421]]}}, "measured": ["Measured at an unlisted temperature: a = 13.308 Å, b = 7.769 Å and c = 6.285 Å (Lemoine et al., Acta Crystallographica C, 1990; COD 9007748). The relaxed volume is 1.6% smaller. In the measured cell, the relaxed fractional coordinates put every atom within 0.03 Å of its measured place."], "notes_on_the_results": {"notes": ["Relaxed Tm₂ZnS₄: space group Pnma, 28 atoms in the primitive cell, 22.82 Å³ per atom, 5.52 g/cm³", "Neighbours: Tm1 has 6 S (2 at 2.67, 2 at 2.68 and 2 at 2.70 Å) [TmS₆ octahedron, angles 84 to 96°]. Tm2 has 6 S at 2.67 to 2.73 Å [TmS₆ octahedron, angles 83 to 97°]. Zn has 4 S (1 at 2.27, 2 at 2.35 and 1 at 2.37 Å) [ZnS₄ tetrahedron, angles 102 to 117°]. S1 has 1 Zn at 2.37 Å and 3 Tm (1 at 2.67 and 2 at 2.68 Å). S2 has 1 Zn at 2.27 Å and 3 Tm (2 at 2.67 and 1 at 2.70 Å). S3 has 1 Zn at 2.35 Å and 3 Tm (1 at 2.70, 1 at 2.71 and 1 at 2.73 Å). The shortest Tm–Zn distance is 3.44 Å and Tm–Tm 3.86 Å.", "Formation energy: −1.998 eV per atom, from hcp Tm (space group P6_3/mmc, with weak ferromagnetic 5d moments in r²SCAN+D4), hcp Zn (space group P6_3/mmc) and orthorhombic S₈ (space group Fddd).", "Magnetism: no moments survive from a start with parallel spins. Tm's 4f moment is left out, since its 4f electrons are held in the core.", "Band gap (r²SCAN+D4): 2.76 eV, direct, at Γ."]}, "run_times": {"this_calculation": ["The learned potential PET-OMat, first guess at the structure, which DFT may not use (28 atoms): 7 s on 4 vCPUs (Intel Xeon).", "Our DFT code, r²SCAN+D4 single point (28 atoms, 18 k-points, spin-polarised): 45 s on 4 vCPUs (Intel Xeon).", "Our DFT code, r²SCAN+D4 single point (28 atoms, 72 k-points): 9 s on 16 vCPUs (AMD EPYC).", "Our DFT code, r²SCAN+D4 relaxation (28 atoms, 18 k-points, 4 steps): 18 s on 16 vCPUs (AMD EPYC).", "Our DFT code, r²SCAN+D4 single point with band energies (28 atoms, 18 k-points, bands at 36 k-points): 16 s on 16 vCPUs (Intel Xeon).", "Our DFT code, r²SCAN+D4 single point with band energies (28 atoms, 18 k-points, bands at 4 k-points): 30 s on 4 vCPUs (Intel Xeon).", "Together these used 17 vCPU-minutes."]}}